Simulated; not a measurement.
{"formula": "Ba3NiC4", "space_group": "C2/m", "property": "orbital make-up of the electronic states", "method": {"name": "r²SCAN, with Löwdin's projections of the states", "program": "our DFT code", "known_error": "In our tests on 61 crystals, our DFT code and VASP agreed within 0.05 eV on a centre and 1 point on a share nine times in ten, but another choice of orbitals often changes a share by 10 to 60% of itself, and typically moves a centre by 0.1 eV, or by 0.3 for an early metal's d and 0.7 for a metal's p."}, "notes": ["Our DFT code projects the states on free atoms' orbitals, made orthogonal by Löwdin's method, and our own script averages over energy, so counts and shares are approximate.", "A shell's centre is the mean energy of the middle 80% of its filled states, over all its element's atoms, and its marks are the means around their 10% and 90% points. Its count includes its share of the bonds, so a formally empty shell has one too.", "Energies are from the Fermi level, and states are counted down to −12 eV, or −17 for Ba 5p and C 2p. A shell may have gaps between its marks, so its centre is a mean and needn't be a level. Weight in a distant band can pull a mark far out, and the centre too.", "Densities of states are of both spins, and are converged to about 5%, except beside narrow peaks and in dips. Those at the Fermi level are averaged over about 0.1 eV, so beside a steep edge they take in its tail.", "The rest of the states lies in shells that aren't named, such as most elements' outer s, or in no orbital, as between the atoms. Most metals' empty p shells aren't projected on, so their neighbours' counts and shares take in part of that weight.", "The empty d shell of Ba is projected on for the shares, and not for the counts.", "The d shell of Ba is wide enough to take in part of the neighbours' states, so its weight at the Fermi level can be too high.", "These states are calculated without spin–orbit coupling, which would split Ba 5p."], "values": {"filled_shells": {"Ba 5p": {"electrons_per_atom": 6.0, "centre_eV": -14.18, "lower_mark_eV": -15.2, "upper_mark_eV": -13.4}, "Ni 3d": {"electrons_per_atom": 8.9, "centre_eV": -2.1, "lower_mark_eV": -4.2, "upper_mark_eV": -1.7}, "C 2p": {"electrons_per_atom": 3.5, "centre_eV": -4.68, "lower_mark_eV": -10.8, "upper_mark_eV": -2.1}}, "states_at_the_fermi_level_per_eV_per_atom": 0.42, "mean_states_per_eV_per_atom_in_ranges_from_the_fermi_level": {"−1.5 to 0 eV": 0.17, "−0.3 to 0 eV": 0.39, "0 to 0.3 eV": 0.4, "0 to 1.5 eV": 0.44}, "shares_at_the_fermi_level_percent": {"Ba 5d": 59, "C 2p": 26, "Ni 3d": 4, "the rest": 11}, "states_at_the_fermi_level_per_eV_per_atom_of_its_element": {"Ba 5d": 0.66, "Ni 3d": 0.13, "C 2p": 0.22}}, "structure": {"cell": {"a": 16.906, "b": 4.091, "c": 4.941, "beta": 99.44}, "sites": [["Ba", "2a", 0, 0, 0], ["Ba", "4i", 0.1722, 0, 0.717], ["Ni", "2d", 0, 0.5, 0.5], ["C", "4i", 0.3475, 0, 0.7716], ["C", "4i", 0.4097, 0, 0.6498]], "relaxed_in": "r²SCAN", "starting_structure": "a calculated one from the Alexandria database"}, "ground_state": {"method": "r²SCAN", "program": "our DFT code", "energy_above_hull_meV_per_atom": 19, "magnetic_order": "none"}, "notes_on_the_results": {"notes": ["Within 1.5 eV of the Fermi level the density of states, per eV and atom and averaged over about 0.1 eV, is highest (0.68) at +1.20 eV. Unaveraged, it is under 0.002, as in a gap or a very light band, from about −1.52 to −1.32 eV."]}, "run_times": {"this_property": ["Our DFT code, r²SCAN single point with density of states, 2 runs (8 atoms, 567 k-points, 4,046-point k-mesh for the density of states): 42 to 56 s each on 16 vCPUs (AMD EPYC).", "Of these, the runs added for the analysis of the shells (methods run: r²SCAN) used 11 vCPU-minutes.", "Of these, the runs added for the analysis of the Fermi level (methods run: r²SCAN) used 15 vCPU-minutes.", "A calculation may also rest on runs that weren't added for it."]}}